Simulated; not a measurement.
{"formula": "Be2(BO3)(OH)·H2O", "space_group": "P1", "property": "Seebeck coefficient against doping and temperature", "of": {"carriers": "electrons"}, "method": {"name": "Boltzmann equation at a constant relaxation time, on HSE06's bands with spin–orbit coupling, as our own script fitted them to its levels and r²SCAN's", "program": "The DFT code and BoltzTraP2 26.3.1", "known_error": "In our only tests with gaps over 1 eV in r²SCAN, on three oxides and TiCoSb, whose gaps reach 2.2 eV, it fell short of all 14 measured coefficients, typically by a third."}, "notes": ["BoltzTraP2 interpolated the bands from 423 k-points that symmetry leaves distinct, and misses further points near the edges by about 1 meV.", "Each mass is that of one parabolic band with as many electrons and the same conductivity or Seebeck coefficient.", "The values without an axis are for grains of all orientations side by side. In so low a symmetry the axes are the conductivity's principal ones, which are found anew at each doping and temperature.", "While one sign of carrier conducts, the coefficient depends on how the relaxation time changes with energy, and not on its length. The second set of values has scattering in proportion to the density of states, which in doped crystals missed measurements by more, nearly always falling short, and sometimes had the wrong sign.", "The highest power factor is sought among the dopings of 10¹⁷ to 10²¹ per cm³ that give the coefficient the carriers' own sign, and leave the Fermi level within 0.5 eV of the gap.", "Doping only moves the Fermi level in the static crystal's bands, which is crude at 10²¹ per cm³. Phonon drag and polarons are left out, and whether the crystal can be so doped or so heated isn't calculated.", "The remaining notes are on the crystal's structure and ground state.", "The gap in r²SCAN+rVV10 is typically 20 to 30% too narrow, by our tests."], "caution": "Some of these results are doubtful; see the notes after them.", "structure": {"cell": {"a": 4.413, "b": 4.427, "c": 5.241, "alpha": 91.36, "beta": 91.08, "gamma": 119.84}, "sites": [["Be", "1a", 0, 0, 0], ["Be", "1a", 0.3391, 0.678, 0.2064], ["H", "1a", 0.1253, 0.8639, 0.6099], ["H", "1a", 0.2359, 0.4684, 0.583], ["H", "1a", 0.7478, 0.8681, 0.6072], ["B", "1a", 0.6704, 0.3404, 0.0981], ["O", "1a", 0.3456, 0.6987, 0.5123], ["O", "1a", 0.3617, 0.0321, 0.1011], ["O", "1a", 0.6708, 0.6499, 0.101], ["O", "1a", 0.9797, 0.3398, 0.0917], ["O", "1a", 0.9941, 0.9798, 0.6845]], "relaxed_in": "r²SCAN+rVV10", "starting_structure": "a calculated one from the Open Quantum Materials Database"}, "values": {"net_doping_per_cm3": [1e+18, 1e+19, 1e+20, 1e+21], "seebeck_coefficient_microvolt_per_K": {"300 K": [-414, -223, -74, null], "600 K": [-504, -308, -132, null], "900 K": [-557, -360, -175, null]}, "seebeck_coefficient_with_scattering_by_density_of_states_microvolt_per_K": {"300 K": [-366, -180, -50, null], "600 K": [-457, -263, -96, null], "900 K": [-509, -313, -133, null]}, "seebeck_coefficient_by_axis_microvolt_per_K": {"best conducting": {"300 K": [-414, -223, -74, null], "600 K": [-504, -308, -132, null], "900 K": [-558, -360, -175, null]}, "second": {"300 K": [-414, -223, -74, null], "600 K": [-504, -309, -132, null], "900 K": [-558, -361, -175, null]}, "third": {"300 K": [-414, -223, -74, null], "600 K": [-504, -308, -132, null], "900 K": [-557, -360, -174, null]}}, "conductivity_over_relaxation_time_1e18_per_ohm_m_s": {"300 K": [0.052, 0.51, 5.0, null], "600 K": [0.051, 0.5, 5.0, null], "900 K": [0.05, 0.5, 4.9, null]}, "conductivity_over_relaxation_time_by_axis_1e18_per_ohm_m_s": {"best conducting": {"300 K": [0.056, 0.56, 5.5, null], "600 K": [0.055, 0.55, 5.4, null], "900 K": [0.054, 0.54, 5.3, null]}, "second": {"300 K": [0.05, 0.5, 4.9, null], "600 K": [0.049, 0.49, 4.8, null], "900 K": [0.048, 0.48, 4.7, null]}, "third": {"300 K": [0.049, 0.48, 4.7, null], "600 K": [0.048, 0.47, 4.7, null], "900 K": [0.047, 0.47, 4.6, null]}}, "fermi_level_above_the_conduction_band_bottom_eV": {"300 K": [-0.06, 0.01, 0.14, null], "600 K": [-0.17, -0.05, 0.12, null], "900 K": [-0.31, -0.13, 0.1, null]}, "conductivity_mass_in_electron_masses": {"300 K": [0.55, 0.55, 0.56, null], "600 K": [0.56, 0.56, 0.57, null], "900 K": [0.57, 0.57, 0.58, null]}, "seebeck_mass_in_electron_masses": {"300 K": [0.54, 0.54, 0.55, null], "600 K": [0.54, 0.54, 0.55, null], "900 K": [0.55, 0.55, 0.55, null]}, "highest_power_factor_over_relaxation_time_1e10_W_per_m_K2_s": {"300 K": 3.1, "600 K": 8.6, "900 K": 16}, "doping_at_that_power_factor_per_cm3": {"300 K": 4e+19, "600 K": 1e+20, "900 K": 2e+20}, "seebeck_coefficient_at_that_power_factor_microvolt_per_K": {"300 K": -128, "600 K": -132, "900 K": -135}, "gap_of_these_bands_eV": 7.48}, "ground_state": {"method": "r²SCAN+rVV10", "program": "dft", "energy_above_hull_meV_per_atom": 0, "magnetic_order": "none"}, "notes_on_the_results": {"notes": ["The bands are r²SCAN's, corrected by a fit to HSE06's own levels at 86 k-points. Near the edges the fit misses a point that is left out of it by about 1 meV, on average.", "The bands have a gap of 7.48 eV, against a gap of 6.23 eV in r²SCAN with spin–orbit coupling.", "Within 0.3 eV of their bottom, the conduction bands have minima at Γ (one valley).", "A null Seebeck coefficient at one doping is where the Fermi level would lie over 0.5 eV beyond the gap, which wasn't calculated."]}, "run_times": {"this_property": ["r²SCAN single point (11 atoms, 120 k-points): 7 s on 4 vCPUs (AMD EPYC).", "r²SCAN single point (11 atoms, 504 k-points): 9 s on 16 vCPUs (AMD EPYC).", "r²SCAN single point with band energies (11 atoms, 120 k-points, bands at 325 k-points): 8 s on 16 vCPUs (AMD EPYC).", "r²SCAN single point with band energies (11 atoms, 120 k-points, bands at 14 k-points): 8 s on 4 vCPUs (AMD EPYC).", "r²SCAN+SOC single point with band energies, 6 runs (11 atoms, 120 k-points): from 8 s (bands at 20 k-points) to 21 s (bands at 253 k-points) on 16 vCPUs (AMD EPYC), summing to 76 s.", "Gaussian-process model of a hybrid's correction to the bands, 3 runs: 3 to 4 s each on 4 vCPUs (Intel Xeon), summing to 11 s.", "HSE06+SOC single point with band energies, 2 runs (11 atoms, 75 k-points, light settings): 44 s (bands at 28 k-points) and 46 s (bands at 20 k-points) on 16 vCPUs (AMD EPYC).", "BoltzTraP2, band interpolation and Boltzmann transport (11 atoms, 10 bands, 423 irreducible k-points): 17 s on 4 vCPUs (Intel Xeon).", "BoltzTraP2, band interpolation and search for valleys (11 atoms, 10 bands, 423 irreducible k-points): 11 s on 4 vCPUs (AMD EPYC).", "Together these used 52 vCPU-minutes."]}}